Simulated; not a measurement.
{"material": "amorphous Si₆₉Al₂₀Zr₁₁ oxide", "nominal_atomic_percent": {"Al": 6.9, "O": 65.52, "Si": 23.79, "Zr": 3.79}, "how_its_cells_were_made": "The learned potential PET-MAD-S 1.6 cooled 6 melts of about 100 atoms (starting temperature 4100 to 4500 K) at 89 to 99 K/ps, with its pressure corrected to DFT's, to 45% of their starting temperature, and then to 300 K in a few ps. VASP, in r²SCAN+rVV10 without spin, then relaxed each glass's atoms and volume at 0 K. Springs kept the hot anions from pairing. So fast a quench leaves more disorder than a real glass has, and the composition may really crystallise or unmix.", "cell": "Number 2 of 6. One cell's values scatter about the glass's.", "atoms_in_the_cell": {"Al": 8, "O": 66, "Si": 24, "Zr": 3}, "structure": {"method": "A learned potential's quench, last relaxed in r²SCAN+rVV10 by our DFT code.", "cubic_cell_side_angstrom": 11.399, "positions_angstrom": {"Al": [[10.45, 4.73, 10.94], [4.17, 9.43, 2.99], [2.16, 7.16, 2.58], [7.06, 0.75, 0.35], [9.24, 2.83, 8.66], [7.6, 5.44, 8.53], [4.62, 1.71, 10.47], [3.38, 5.0, 4.78]], "O": [[0.24, 5.27, 7.44], [3.05, 0.82, 5.64], [10.34, 9.25, 1.76], [2.6, 4.98, 0.47], [4.88, 5.7, 5.18], [3.6, 3.27, 4.87], [10.34, 3.77, 9.58], [3.36, 1.59, 0.25], [1.4, 8.09, 3.72], [6.89, 5.58, 7.0], [1.2, 0.83, 3.73], [9.2, 5.98, 11.25], [4.81, 3.47, 9.7], [1.93, 6.76, 8.1], [2.03, 5.76, 5.54], [4.15, 8.78, 4.59], [7.91, 0.56, 6.21], [8.97, 6.49, 8.72], [5.38, 7.74, 6.73], [6.55, 3.19, 3.09], [7.67, 3.65, 9.09], [6.72, 8.21, 4.48], [9.27, 1.23, 9.27], [8.12, 10.89, 10.92], [10.51, 1.14, 5.44], [2.71, 7.32, 10.76], [3.85, 9.55, 10.78], [6.4, 2.11, 10.74], [10.22, 0.13, 3.01], [6.01, 5.73, 2.26], [10.57, 9.31, 4.41], [3.64, 2.78, 7.44], [3.19, 10.94, 3.2], [0.43, 7.8, 6.14], [0.62, 5.68, 10.27], [5.56, 11.29, 0.17], [1.68, 10.31, 0.83], [3.41, 8.23, 1.78], [10.8, 10.79, 10.55], [8.84, 9.97, 8.87], [4.45, 5.35, 7.76], [11.08, 4.19, 1.04], [10.91, 2.69, 3.22], [5.3, 7.45, 0.1], [7.76, 1.29, 1.8], [10.68, 7.99, 10.3], [8.51, 2.2, 4.32], [9.16, 2.81, 6.94], [1.87, 3.18, 2.26], [2.89, 5.52, 3.01], [0.43, 1.55, 1.03], [5.86, 10.28, 5.94], [6.53, 5.49, 9.98], [6.14, 9.71, 9.5], [2.37, 4.31, 9.05], [5.46, 1.57, 6.14], [6.74, 4.18, 0.54], [1.53, 10.13, 5.3], [6.44, 0.64, 3.99], [4.41, 3.66, 1.79], [1.01, 6.99, 1.22], [7.67, 7.76, 1.92], [7.99, 8.12, 10.55], [4.44, 0.39, 9.34], [5.77, 9.54, 2.4], [8.25, 9.9, 3.27]], "Si": [[1.16, 6.46, 6.66], [9.47, 11.19, 9.81], [2.3, 11.32, 4.56], [7.35, 1.78, 3.27], [6.48, 3.79, 10.28], [9.32, 7.18, 10.11], [4.96, 10.57, 10.24], [9.83, 9.96, 3.13], [7.08, 8.81, 3.0], [9.0, 1.71, 5.8], [2.96, 4.3, 1.87], [5.94, 4.17, 2.01], [6.41, 0.36, 5.6], [3.88, 8.14, 0.15], [7.66, 9.58, 9.91], [3.95, 2.15, 5.97], [10.99, 1.22, 3.9], [0.27, 2.95, 1.82], [1.23, 5.4, 8.72], [0.63, 8.82, 4.9], [5.52, 8.74, 5.46], [1.71, 6.23, 11.38], [5.43, 6.09, 6.63], [3.85, 4.03, 8.42]], "Zr": [[0.09, 9.28, 0.24], [6.93, 6.48, 0.62], [2.16, 0.68, 1.46]]}}, "density": {"method": "The volume that VASP's r²SCAN+rVV10 gave after the learned potential's quench.", "known_error": "It was 4% from the measured density (root mean square) in 45 oxide glasses and dense films.", "g_per_cm3": 2.49}, "thermal_conductivity": {"method": "Calculated by the harmonic theory of Allen and Feldman, in r²SCAN+rVV10 without spin, by our plane-wave PAW DFT code. That relaxed the cell's atoms again at its volume, to 0.003 eV/Å, and found its force constants by perturbation theory, at 500 eV and Γ. They were interpolated to 4×4×4 wavevectors, with the long-ranged forces of the Born charges. A mode's diffusivity sums its couplings to the others by the heat flux, and we gave that sum's delta function a Gaussian's standard deviation of 1.5 meV, which is four spacings of the lower half of the modes. The modes have Bose–Einstein statistics, and the structure is frozen at every temperature. Anharmonicity, the long free paths of sound waves, any electrons' heat and a film's interfaces are left out.", "known_error": "It usually reads low, and it failed its check on films. For about 55 bulk oxide glasses at room temperature, it gave a median 0.8 of the measured value, and 0.65 to 1.1 for eight in ten. About a quarter of those were measured as diffusivities, which we multiplied by our own heat capacities. For 19 oxide and nitride films the median was 0.8 too, but that range was 0.5 to 1.6, and it predicted the changes between one laboratory's films no better than assuming none. In–Zn and In–Ga–Zn oxides read 0.45 to 0.75, and no oxide of Hf or Zr could be checked. Other temperatures are nearly unchecked, and the cold values can be much lower still, as Si₃N₄'s was at 100 K.", "at_300_k_w_per_m_k": 0.772, "along_x_y_and_z_at_300_k_w_per_m_k": [0.739, 0.934, 0.643], "by_temperature_w_per_m_k": {"100 K": 0.382, "150 K": 0.532, "200 K": 0.637, "250 K": 0.714, "300 K": 0.772, "400 K": 0.853, "500 K": 0.904, "600 K": 0.937}}, "dielectric_response": {"method": "Perturbation theory in r²SCAN+rVV10 by our DFT code, on a shifted 2×2×2 mesh, with the ions' part from the harmonic modes at Γ. One soft mode can dominate that part in a cell.", "known_error": "These weren't themselves checked against measurements. In 356 oxide cells both constants were a median 2% above those of a method in VASP, whose static constant erred by about 25% against measured oxides. That one was 1.6 to 1.8 times too high for five of nine films with much La or Zr, and only 0.4 to 0.6 of the four highest measured constants, those of Nb₂O₅, SrTa₂O₆, LaLuO₃ and a bismuth borate.", "electronic_dielectric_constant": 2.33, "static_dielectric_constant": 5.0, "mean_born_charges_e": {"Al": 2.67, "O": -1.66, "Si": 3.14, "Zr": 4.19}}, "run_times": ["r²SCAN+rVV10 relaxation, perturbation theory with a field and Allen–Feldman sums in our DFT code (101 atoms): 502 s on 16 vCPUs (AMD EPYC)."]}